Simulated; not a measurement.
{"material": "amorphous SiO₂/largely crystalline HfO₂ with an oxide layer of Pa, at 3.6×10¹⁴ cations/cm²", "family": "thinner and thicker dipole layers between amorphous silica and largely crystalline hafnia", "design": {"dopant": "Pa", "codopant": null, "share": 50, "cations": 4}, "added_cations_1e14_per_cm2": {"Pa": 3.63}, "method": "Learned potentials made this structure. NEP89 quenched the two films, and PET-MAD relaxed them, and then, with every mass set to 25 u, melted the middle of the stack at 5000 K, held it at 3200 K for 4.5 ps, cooled it to 1400 K in 9 ps and then to 100 K, and relaxed it. r²SCAN at 500 eV (PAW, Γ point, dipole correction) then relaxed it for up to 12 steps, towards 0.12 eV/Å. Atoms tagged 0 stayed where the potentials put them, and those tagged 2 moved as one body. The undoped stacks' and crystalline oxides' values were calculated beforehand in the DFT code, with the same PAW files. A threshold shift is the vacuum step of a blank, which is the same stack with a layer of HfO₂, less this stack's. The blank's layer has as many cations as this one. What HSE06 adds to the blank is taken from a blank with eight. No cell was tested for whether bonds still join the silica to the hafnia.", "check_against_measurements": "At this dose the method failed its check. With La, Al and Y, mean shifts from the blank were 0.165 V off, where predicting no shift gives 0.166, though the three came out in the measured order. From the stack with no layer, which wasn't the check's zero, they were 0.05 V off. The measured values were interpolated or scaled from other doses, and the other elements and quantities are unchecked at this one. No measured shift was compared for Pa.", "limits": "There is no silicon channel, gate metal or fixed charge, and the layer was put at the interface by hand. The potentials have no explicit long-range electrostatics. PET-MAD's energies favour large dipoles more than r²SCAN's do, so it probably exaggerates differences between layers. The slab's free faces can set its gap. The melt's height is fixed by an assumed volume for each oxide, which the added thickness mostly repeats.", "note": "This is one small glass. Its step scatters from glass to glass by 0.6 to 1.2 V, depending on the layer, so only the mean of many is a prediction. A state's shares are as the DFT code divides it among the atoms, and another division would give other shares.", "zero_of_the_shifts": "The blank only adds HfO₂ to HfO₂, which should shift nothing, yet its vacuum step lies 0.21 ± 0.05 V from that of the stack with no layer, for an unknown cause. So the zero of these shifts is unsure by about that much, and those from the blank were mostly more negative than the measured ones.", "threshold_shift_of_all_cells_V": {"mean": -0.233, "standard_error": 0.067, "cells": 126, "mean_from_the_stack_with_no_layer": -0.027}, "r2SCAN": {"vacuum_step_hafnia_less_silica_eV": -1.243, "slab_gap_eV": 3.065, "highest_filled_state_shares": {"Si": 0.0, "O": 0.93, "Hf": 0.05, "Pa": 0.02}, "lowest_empty_state_shares": {"Si": 0.0, "O": 0.13, "Hf": 0.01, "Pa": 0.86}, "threshold_shift_V": -0.095, "largest_force_left_eV_per_angstrom": 0.074, "dopants": {"Pa": {"effective_coordination_number": 5.44, "oxygen_bond_angstrom": 2.17, "share_of_its_oxygens_on_Si": 0.37, "share_of_its_oxygens_on_Hf": 0.53}}, "Si_O_Si_bridges": 43, "oxygens_on_one_Si": 10, "O_O_bonds": 0}, "structure_from_the_learned_potentials": {"cell_angstrom": [10.5, 10.5, 28.0], "elements": "Si O O O O Si Si O O O Si O Si O O Si Si O Si Si O O O O O O O Si O O Si O O O O O O O Si O Si Si O O Si O Si O O O O Si O O O O Si O O O Si O O Si O O Si O O Si Si Si O O O O Hf O O Hf Hf O O O O O Hf O O O O O Hf O O O Hf O O O O O O Hf O O Hf Hf Hf O O O O O Hf O O Hf Hf Hf O O Hf O O Hf O O O O Hf Hf O O Hf O Hf O Hf Hf O Hf Hf O O O Pa O O O O O O Pa Pa Pa O O", "tags": "11111010010010001101010101001101001111001001101010010010000111100101101111211121121112111212112221221111212212122111111222222121212211222212222211111111111111", "positions_angstrom": [[1.46, 4.903, 11.645], [6.843, 5.285, 15.907], [2.449, 8.81, 11.173], [7.573, 9.218, 11.906], [0.346, 7.921, 15.141], [1.683, 9.349, 5.758], [9.148, 6.905, 9.385], [3.358, 4.165, 8.354], [4.925, 0.256, 5.516], [8.328, 8.185, 9.841], [9.61, 0.079, 5.942], [5.833, 0.377, 7.982], [4.911, 2.748, 10.844], [0.012, 7.313, 8.634], [5.95, 8.423, 5.186], [5.747, 9.278, 8.252], [7.927, 2.143, 9.829], [5.004, 4.374, 11.275], [7.364, 8.308, 6.03], [9.114, 4.532, 11.292], [2.105, 6.207, 7.601], [2.384, 4.113, 12.708], [8.967, 1.576, 5.764], [0.015, 4.322, 12.067], [4.511, 8.769, 7.307], [5.786, 8.903, 9.831], [7.072, 8.589, 7.614], [4.584, 9.181, 5.713], [6.379, 2.431, 10.206], [2.168, 0.629, 12.172], [1.116, 0.447, 8.063], [5.815, 5.627, 13.591], [8.209, 4.13, 6.454], [3.106, 8.949, 5.035], [8.732, 6.602, 14.418], [4.175, 6.88, 12.133], [8.924, 3.327, 10.276], [4.624, 1.754, 12.107], [8.014, 2.541, 6.686], [8.266, 6.064, 8.355], [6.986, 8.233, 10.75], [0.682, 6.831, 7.23], [0.907, 7.991, 6.151], [10.368, 9.755, 11.573], [3.55, 0.956, 13.039], [1.533, 2.036, 8.048], [8.811, 10.299, 11.716], [8.243, 2.182, 8.258], [1.662, 4.773, 10.026], [2.145, 10.183, 7.07], [6.48, 2.259, 6.279], [1.422, 10.072, 11.159], [10.131, 0.107, 7.5], [10.202, 5.732, 6.574], [7.881, 4.488, 12.303], [7.892, 6.78, 5.861], [8.597, 5.654, 6.805], [3.987, 2.076, 7.088], [8.492, 9.428, 5.623], [9.376, 5.981, 10.655], [5.412, 5.81, 12.016], [3.352, 6.701, 9.762], [8.426, 0.731, 10.439], [5.31, 1.259, 6.72], [0.48, 10.253, 5.064], [3.756, 2.243, 9.766], [3.064, 2.584, 8.286], [1.324, 0.03, 9.604], [3.194, 2.006, 14.252], [2.675, 5.5, 8.921], [2.902, 7.278, 11.24], [9.341, 7.543, 15.593], [1.629, 6.503, 11.891], [3.48, 5.107, 15.585], [1.923, 9.358, 21.151], [3.952, 8.226, 19.04], [5.293, 1.579, 18.808], [0.188, 0.341, 19.323], [8.922, 9.358, 21.15], [1.938, 1.42, 18.744], [2.162, 7.361, 18.954], [3.673, 9.032, 22.964], [5.119, 5.818, 17.422], [3.536, 7.626, 14.868], [0.122, 2.744, 18.616], [1.919, 1.385, 20.95], [1.887, 6.81, 15.69], [0.293, 8.09, 19.103], [3.658, 5.6, 19.373], [5.422, 4.106, 21.15], [1.864, 5.857, 17.584], [8.923, 4.11, 21.153], [5.483, 7.05, 18.937], [2.59, 0.566, 16.984], [3.672, 1.339, 22.904], [0.171, 6.591, 22.914], [3.674, 10.471, 21.433], [1.884, 3.296, 16.937], [7.173, 6.59, 22.909], [1.924, 4.11, 21.148], [8.839, 3.82, 16.896], [7.098, 0.142, 19.25], [5.476, 0.34, 17.129], [5.09, 6.355, 15.373], [0.175, 3.78, 22.963], [8.521, 0.671, 17.13], [5.422, 7.885, 22.54], [0.171, 10.473, 21.434], [6.985, 4.252, 17.699], [7.171, 3.78, 22.965], [8.422, 8.829, 15.974], [0.172, 9.033, 22.963], [8.92, 1.386, 20.953], [9.939, 3.184, 14.269], [3.568, 4.362, 17.701], [9.446, 6.574, 16.982], [10.344, 5.395, 19.269], [9.003, 1.542, 18.875], [9.172, 7.082, 18.938], [8.922, 7.886, 22.54], [8.924, 6.637, 20.956], [3.674, 6.59, 22.912], [5.422, 2.634, 22.539], [5.42, 1.385, 20.953], [0.172, 1.34, 22.906], [0.169, 4.473, 17.501], [7.17, 9.031, 22.964], [0.684, 5.084, 15.417], [5.42, 6.633, 20.956], [3.451, 2.804, 19.009], [8.922, 2.634, 22.539], [1.921, 7.887, 22.544], [7.48, 2.563, 14.824], [7.25, 2.667, 18.941], [0.173, 5.225, 21.441], [5.423, 9.356, 21.148], [3.673, 5.223, 21.438], [7.173, 1.339, 22.91], [7.106, 9.628, 17.347], [7.173, 5.222, 21.438], [1.921, 6.637, 20.959], [1.922, 2.635, 22.536], [7.174, 10.473, 21.436], [3.672, 3.781, 22.964], [2.302, 8.285, 17.05], [8.781, 0.647, 13.069], [8.168, 4.55, 14.42], [3.672, 0.352, 19.361], [5.574, 8.28, 16.425], [7.299, 8.053, 18.627], [5.279, 3.204, 17.412], [7.182, 5.532, 19.242], [0.64, 1.18, 15.198], [9.179, 1.284, 15.022], [3.754, 9.676, 16.072], [1.681, 3.31, 14.637], [4.066, 10.212, 13.943], [6.526, 6.748, 11.226]]}, "structure_after_r2SCAN": {"cell_angstrom": [10.5, 10.5, 28.0], "elements": "Si O O O O Si Si O O O Si O Si O O Si Si O Si Si O O O O O O O Si O O Si O O O O O O O Si O Si Si O O Si O Si O O O O Si O O O O Si O O O Si O O Si O O Si O O Si Si Si O O O O Hf O O Hf Hf O O O O O Hf O O O O O Hf O O O Hf O O O O O O Hf O O Hf Hf Hf O O O O O Hf O O Hf Hf Hf O O Hf O O Hf O O O O Hf Hf O O Hf O Hf O Hf Hf O Hf Hf O O O Pa O O O O O O Pa Pa Pa O O", "tags": "11111010010010001101010101001101001111001001101010010010000111100101101111211121121112111212112221221111212212122111111222222121212211222212222211111111111111", "positions_angstrom": [[1.423, 4.967, 11.633], [6.539, 5.546, 15.895], [2.446, 8.864, 11.189], [7.548, 9.206, 11.922], [0.014, 8.105, 15.044], [1.683, 9.349, 5.758], [9.157, 6.882, 9.392], [3.358, 4.165, 8.354], [4.925, 0.256, 5.516], [8.318, 8.135, 9.884], [9.61, 0.079, 5.942], [5.833, 0.377, 7.982], [4.878, 2.75, 10.854], [0.012, 7.313, 8.634], [5.95, 8.423, 5.186], [5.747, 9.278, 8.252], [7.899, 2.107, 9.829], [4.953, 4.393, 11.228], [7.364, 8.308, 6.03], [9.103, 4.51, 11.323], [2.105, 6.207, 7.601], [2.353, 4.303, 12.76], [8.967, 1.576, 5.764], [0.018, 4.29, 12.097], [4.511, 8.769, 7.307], [5.782, 8.914, 9.831], [7.072, 8.589, 7.614], [4.584, 9.181, 5.713], [6.357, 2.395, 10.256], [2.086, 0.698, 12.136], [1.116, 0.447, 8.063], [5.651, 5.632, 13.582], [8.209, 4.13, 6.454], [3.106, 8.949, 5.035], [8.352, 6.833, 14.379], [4.066, 6.883, 12.156], [8.886, 3.262, 10.368], [4.528, 1.849, 12.174], [8.014, 2.541, 6.686], [8.266, 6.064, 8.355], [6.957, 8.227, 10.762], [0.682, 6.831, 7.23], [0.907, 7.991, 6.151], [10.34, 9.743, 11.573], [3.385, 1.109, 13.083], [1.533, 2.036, 8.048], [8.785, 10.283, 11.696], [8.243, 2.182, 8.258], [1.661, 4.775, 10.029], [2.145, 10.183, 7.07], [6.48, 2.259, 6.279], [1.384, 10.095, 11.153], [10.131, 0.107, 7.5], [10.202, 5.732, 6.574], [7.851, 4.625, 12.303], [7.892, 6.78, 5.861], [8.597, 5.654, 6.805], [3.987, 2.076, 7.088], [8.492, 9.428, 5.623], [9.431, 5.914, 10.621], [5.306, 5.822, 11.991], [3.328, 6.719, 9.765], [8.398, 0.676, 10.393], [5.31, 1.259, 6.72], [0.48, 10.253, 5.064], [3.751, 2.233, 9.764], [3.064, 2.584, 8.286], [1.298, 0.022, 9.597], [2.852, 2.188, 14.193], [2.675, 5.5, 8.921], [2.831, 7.318, 11.218], [9.008, 7.767, 15.533], [1.507, 6.586, 11.808], [3.164, 5.296, 15.508], [1.587, 9.679, 21.092], [3.624, 8.531, 18.863], [4.953, 1.859, 18.762], [-0.142, 0.642, 19.255], [8.586, 9.679, 21.09], [1.594, 1.726, 18.663], [1.834, 7.625, 18.872], [3.337, 9.352, 22.904], [4.758, 6.067, 17.344], [3.261, 7.846, 14.879], [-0.215, 3.037, 18.573], [1.583, 1.706, 20.89], [1.567, 7.023, 15.611], [-0.028, 8.378, 19.028], [3.325, 5.916, 19.303], [5.086, 4.427, 21.09], [1.533, 6.099, 17.516], [8.587, 4.431, 21.094], [5.154, 7.33, 18.841], [2.28, 0.764, 16.977], [3.336, 1.66, 22.844], [-0.165, 6.912, 22.855], [3.338, 10.792, 21.374], [1.56, 3.531, 16.896], [6.837, 6.911, 22.85], [1.588, 4.43, 21.089], [8.488, 4.076, 16.851], [6.815, 0.427, 19.2], [5.173, 0.572, 17.122], [4.768, 6.515, 15.298], [-0.161, 4.101, 22.903], [8.216, 0.941, 17.067], [5.086, 8.206, 22.48], [-0.165, 10.794, 21.375], [6.648, 4.514, 17.677], [6.835, 4.101, 22.905], [8.138, 9.089, 15.928], [-0.164, 9.354, 22.903], [8.584, 1.707, 20.893], [9.569, 3.383, 14.275], [3.219, 4.623, 17.652], [9.135, 6.817, 16.924], [10.022, 5.681, 19.201], [8.674, 1.822, 18.826], [8.866, 7.366, 18.885], [8.586, 8.207, 22.481], [8.588, 6.958, 20.896], [3.338, 6.91, 22.852], [5.086, 2.955, 22.48], [5.084, 1.706, 20.894], [-0.164, 1.66, 22.846], [-0.173, 4.734, 17.435], [6.834, 9.352, 22.904], [0.365, 5.291, 15.352], [5.084, 6.954, 20.896], [3.12, 3.098, 18.972], [8.586, 2.955, 22.479], [1.585, 8.208, 22.484], [7.184, 2.742, 14.752], [6.921, 2.947, 18.909], [-0.163, 5.546, 21.381], [5.087, 9.677, 21.088], [3.337, 5.544, 21.379], [6.837, 1.659, 22.851], [6.824, 9.883, 17.338], [6.837, 5.542, 21.378], [1.585, 6.958, 20.899], [1.586, 2.955, 22.476], [6.838, 10.793, 21.377], [3.336, 4.101, 22.904], [1.917, 8.51, 16.955], [8.748, 0.684, 13.024], [7.839, 4.767, 14.421], [3.349, 0.653, 19.309], [5.296, 8.497, 16.477], [7.002, 8.328, 18.617], [4.946, 3.466, 17.373], [6.817, 5.818, 19.183], [0.329, 1.55, 15.236], [8.845, 1.47, 14.959], [3.497, 9.85, 16.189], [1.345, 3.498, 14.573], [3.876, 10.428, 14.077], [6.43, 6.765, 11.236]]}, "run_times": ["melt and quench of 2 cells with the learned potential PET-MAD, 64 runs (158 atoms): 2,570 to 5,644 s each on 4 vCPUs (AMD EPYC, Intel Xeon).", "r²SCAN relaxation, 128 runs (158 atoms): 248 to 4,506 s each on 16 vCPUs (AMD EPYC, Intel Xeon).", "HSE06 single point, 4 runs (158 atoms): 393 to 903 s each on 16 vCPUs (AMD EPYC, Intel Xeon)."]}